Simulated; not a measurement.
{"formula": "RbAgSO4", "space_group": "P31c", "property": "band gap", "method": {"name": "HSE06, without phonons or spin–orbit coupling, but for the values that name the coupling", "program": "dft", "known_error": "In our tests on crystals other than halides to which it gave 4 to 6 eV, HSE06 missed 14 measured band gaps by 0.4 eV on average, nearly always too narrow, and 28 edges of absorption by as much, either way."}, "structure": {"cell": {"a": 5.504, "c": 9.196}, "sites": [["Rb", "2a", 0, 0, 0], ["Ag", "2b", "1/3", "2/3", 0.2265], ["S", "2b", "1/3", "2/3", 0.7988], ["O", "2b", "1/3", "2/3", 0.9593], ["O", "6c", 0.1095, 0.3896, 0.744]], "relaxed_in": "r²SCAN", "starting_structure": "a calculated one, made by putting other elements into a structure from the Materials Project or the Crystallography Open Database and relaxing it with the learned potential PET-OMat"}, "values": {"band_gap_eV": 4.55, "gap_type": "indirect", "valence_top_at": "M", "conduction_bottom_at": "Γ", "least_direct_gap_eV": 4.95, "least_direct_gap_at": "Γ", "band_gap_with_spin_orbit_eV": 4.51}, "ground_state": {"method": "r²SCAN", "program": "dft", "energy_above_hull_meV_per_atom": 16, "band_gap_eV": 3.24, "magnetic_order": "none"}, "notes_on_the_results": {"notes": ["The gap with spin–orbit coupling is HSE06's, less the 0.04 eV that the coupling takes from the gap in r²SCAN on this structure."]}, "run_times": {"this_property": ["HSE06 single point (14 atoms, 32 k-points): 10 s on 16 vCPUs (AMD EPYC).", "r²SCAN+SOC single point with band energies (14 atoms, 48 k-points, with a search for the band edges over many further k-points): 40 s on 16 vCPUs (Intel Xeon).", "Together these used 13 vCPU-minutes.", "Of these, the runs added for a study of the band edges with spin–orbit coupling (methods run: r²SCAN+SOC) used 11 vCPU-minutes.", "A calculation may also rest on runs that weren't added for it."]}}